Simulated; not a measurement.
{"formula": "CsAlBP2O8(OH)", "space_group": "P2_1/c", "property": "phonon spectrum", "method": {"name": "harmonic phonons by finite displacements in r²SCAN", "program": "The DFT code for the forces and phonopy 4.13 for the interpolation, with our own scripts for the force constants and sums", "known_error": "In our tests of r²SCAN on insulators without moments, the highest optical frequency at Γ, without any longitudinal shift, was typically 1.3% from the measured one (91 crystals) and the entropy at 298 K 1.2% (62), with nine in ten within about 6 and 4%, but one soft polar mode was 30% too low."}, "notes": ["The force constants are from frozen waves at 8 distinct wavevectors, on a superlattice that is at least 17 Å across.", "The LO–TO splitting is from Born charges and ε∞ found by perturbation theory with r²SCAN.", "The optical frequencies at Γ are without the shift of the longitudinal modes.", "The sums over the modes are given whether or not the crystal survives to each temperature, and leave out anharmonicity and thermal expansion.", "An instability between the calculated wavevectors could be missed, as could a weak one to a uniform strain.", "The Debye temperature is that of a Debye spectrum with the same mean frequency, and can lie far from the usual one, which rests on the sound waves.", "The dispersion's lines are in the reciprocal axes of the conventional cell, and run from Γ up to the wave that doubles the primitive cell. A point with * is interpolated, which is least sure for the lowest branches, and can make a real mode imaginary. At ζ = 0 the longitudinal modes have their shift for that direction. Only the lowest and the highest modes are listed, and … stands for the rest.", "Wavevectors q are in the reciprocal axes of the conventional cell.", "The remaining notes are on the crystal's structure and ground state.", "The gap in r²SCAN is typically 20 to 30% too narrow, by our tests."], "structure": {"cell": {"a": 9.284, "b": 8.726, "c": 9.499, "beta": 104.72}, "sites": [["Cs", "4e", 0.1946, 0.382, 0.0569], ["Al", "4e", 0.1969, 0.6537, 0.4288], ["H", "4e", 0.3938, 0.0504, 0.0027], ["B", "4e", 0.343, 0.0336, 0.2021], ["P", "4e", 0.0707, 0.5727, 0.7012], ["P", "4e", 0.411, 0.7275, 0.2193], ["O", "4e", 0.0744, 0.5116, 0.3079], ["O", "4e", 0.0763, 0.654, 0.561], ["O", "4e", 0.0956, 0.6809, 0.831], ["O", "4e", 0.1999, 0.05, 0.2366], ["O", "4e", 0.3101, 0.0242, 0.0405], ["O", "4e", 0.3368, 0.6328, 0.315], ["O", "4e", 0.3345, 0.7173, 0.059], ["O", "4e", 0.4248, 0.1731, 0.2559], ["O", "4e", 0.4281, 0.6016, 0.7697]], "relaxed_in": "r²SCAN", "starting_structure": "a measured one from the Crystallography Open Database"}, "values": {"has_imaginary_modes": false, "highest_frequency_cm-1": 3806, "optical_frequencies_at_gamma_cm-1": [58, 58, 60, 64, 65, 65, 68, 69, 71, 74, 77, 78, 85, 88, 103, 115, 118, 125, 129, 149, 153, 158, 160, 170, 170, 171, 174, 178, 186, 189, 200, 212, 214, 224, 226, 230, 231, 234, 238, 242, 248, 253, 260, 264, 270, 280, 282, 283, 288, 291, 294, 306, 322, 323, 327, 333, 336, 347, 351, 352, 352, 353, 357, 374, 377, 384, 391, 393, 396, 398, 402, 407, 408, 413, 421, 423, 428, 439, 445, 450, 453, 454, 457, 458, 469, 481, 484, 487, 491, 494, 499, 501, 506, 511, 527, 533, 545, 551, 551, 552, 560, 563, 566, 571, 580, 582, 587, 592, 592, 594, 602, 610, 617, 622, 628, 631, 632, 644, 651, 661, 662, 710, 715, 716, 718, 856, 863, 863, 865, 910, 911, 915, 923, 938, 944, 952, 955, 964, 971, 974, 983, 989, 1001, 1027, 1030, 1040, 1056, 1057, 1077, 1087, 1098, 1099, 1102, 1104, 1109, 1112, 1120, 1130, 1135, 1138, 1147, 1147, 1150, 1154, 1154, 1160, 1165, 1172, 1176, 1181, 1225, 1241, 1248, 3804, 3804, 3804, 3805], "highest_longitudinal_frequency_at_gamma_cm-1": 3806, "frequencies_at_zone_boundary_cm-1": {"q = (1/2, 0, 0)": [44, 52, 54, 56, 58, 61, 63, 64, 65, 67, 69, 73, 89, 92, 106, 108, 112, 115, 123, 128, 129, 133, 146, 150, 150, 151, 152, 164, 167, 170, 173, 181, 183, 192, 195, 207, 216, 218, 226, 226, 237, 241, 247, 252, 252, 264, 266, 278, 279, 280, 283, 286, 298, 311, 312, 313, 314, 322, 323, 343, 347, 352, 355, 355, 362, 367, 373, 375, 385, 387, 388, 398, 399, 401, 403, 408, 413, 418, 430, 439, 440, 448, 449, 454, 457, 458, 463, 466, 469, 470, 479, 485, 495, 499, 515, 519, 523, 523, 541, 543, 543, 547, 557, 558, 560, 574, 577, 577, 579, 587, 588, 601, 604, 610, 614, 616, 626, 628, 633, 644, 647, 648, 654, 659, 710, 715, 716, 717, 857, 864, 868, 869, 908, 912, 914, 919, 936, 940, 953, 953, 971, 974, 983, 994, 1000, 1014, 1029, 1031, 1042, 1056, 1060, 1081, 1090, 1096, 1101, 1103, 1104, 1109, 1126, 1126, 1132, 1135, 1139, 1146, 1147, 1148, 1150, 1157, 1167, 1172, 1175, 1182, 1221, 1225, 1244, 1245, 3804, 3804, 3805, 3805], "q = (0, 0, 1/2)": [47, 47, 52, 52, 62, 62, 63, 63, 70, 70, 73, 73, 76, 76, 97, 97, 118, 118, 126, 126, 131, 131, 140, 140, 146, 146, 156, 156, 164, 164, 180, 180, 199, 199, 212, 212, 221, 221, 227, 227, 239, 239, 245, 245, 252, 252, 260, 260, 281, 281, 295, 295, 296, 296, 318, 318, 330, 330, 340, 340, 343, 343, 357, 357, 361, 361, 368, 368, 382, 382, 388, 388, 394, 394, 413, 413, 417, 417, 440, 440, 450, 450, 452, 452, 460, 460, 463, 463, 473, 473, 496, 496, 502, 502, 505, 505, 520, 520, 542, 542, 553, 553, 558, 558, 563, 563, 568, 568, 583, 583, 598, 598, 601, 601, 614, 614, 620, 620, 633, 633, 651, 651, 661, 661, 712, 712, 716, 716, 859, 859, 868, 868, 913, 913, 918, 918, 946, 946, 954, 954, 969, 969, 980, 980, 991, 991, 1031, 1031, 1047, 1047, 1074, 1074, 1092, 1092, 1101, 1101, 1105, 1105, 1123, 1123, 1136, 1136, 1142, 1142, 1152, 1152, 1155, 1155, 1167, 1167, 1181, 1181, 1231, 1231, 1238, 1238, 3805, 3805, 3805, 3805], "q = (0, 1/2, 0)": [50, 50, 54, 54, 59, 59, 64, 64, 71, 71, 73, 73, 81, 81, 97, 97, 105, 105, 116, 116, 126, 126, 133, 133, 159, 159, 164, 164, 175, 175, 185, 185, 196, 196, 202, 202, 216, 216, 228, 228, 234, 234, 250, 250, 266, 266, 274, 274, 278, 278, 284, 284, 293, 293, 306, 306, 323, 323, 341, 341, 349, 349, 354, 354, 368, 368, 379, 379, 380, 380, 397, 397, 398, 398, 406, 406, 425, 425, 428, 428, 434, 434, 451, 451, 453, 453, 465, 465, 479, 479, 484, 484, 504, 504, 507, 507, 521, 521, 540, 540, 552, 552, 562, 562, 570, 570, 575, 575, 588, 588, 594, 594, 599, 599, 613, 613, 623, 623, 637, 637, 649, 649, 661, 661, 712, 712, 724, 724, 863, 863, 865, 865, 910, 910, 922, 922, 945, 945, 959, 959, 968, 968, 979, 979, 1011, 1011, 1028, 1028, 1047, 1047, 1065, 1065, 1098, 1098, 1106, 1106, 1116, 1116, 1120, 1120, 1135, 1135, 1138, 1138, 1151, 1151, 1156, 1156, 1169, 1169, 1180, 1180, 1206, 1206, 1245, 1245, 3805, 3805, 3805, 3805], "q = (1/2, 1/2, 0)": [52, 52, 56, 56, 60, 60, 64, 64, 67, 67, 75, 75, 89, 89, 94, 94, 110, 110, 118, 118, 131, 131, 148, 148, 159, 159, 162, 162, 175, 175, 187, 187, 196, 196, 205, 205, 214, 214, 226, 226, 232, 232, 253, 253, 254, 254, 264, 264, 270, 270, 283, 283, 305, 305, 314, 314, 324, 324, 340, 340, 345, 345, 349, 349, 359, 359, 378, 378, 385, 385, 397, 397, 401, 401, 414, 414, 415, 415, 431, 431, 436, 436, 449, 449, 457, 457, 465, 465, 470, 470, 484, 484, 500, 500, 504, 504, 524, 524, 538, 538, 551, 551, 563, 563, 568, 568, 578, 578, 584, 584, 592, 592, 594, 594, 619, 619, 625, 625, 646, 646, 648, 648, 658, 658, 714, 714, 723, 723, 863, 863, 865, 865, 908, 908, 920, 920, 945, 945, 949, 949, 974, 974, 980, 980, 1011, 1011, 1027, 1027, 1048, 1048, 1072, 1072, 1092, 1092, 1105, 1105, 1112, 1112, 1120, 1120, 1139, 1139, 1141, 1141, 1148, 1148, 1156, 1156, 1162, 1162, 1173, 1173, 1222, 1222, 1245, 1245, 3805, 3805, 3805, 3805], "q = (0, 1/2, 1/2)": [53, 53, 55, 55, 60, 60, 62, 62, 68, 68, 74, 74, 88, 88, 90, 90, 108, 108, 130, 130, 140, 140, 145, 145, 147, 147, 161, 161, 170, 170, 180, 180, 194, 194, 200, 200, 223, 223, 228, 228, 245, 245, 246, 246, 249, 249, 272, 272, 280, 280, 288, 288, 297, 297, 305, 305, 330, 330, 337, 337, 351, 351, 354, 354, 363, 363, 369, 369, 378, 378, 389, 389, 401, 401, 410, 410, 424, 424, 432, 432, 435, 435, 452, 452, 455, 455, 465, 465, 484, 484, 487, 487, 499, 499, 500, 500, 525, 525, 541, 541, 552, 552, 554, 554, 573, 573, 574, 574, 589, 589, 590, 590, 607, 607, 608, 608, 624, 624, 634, 634, 653, 653, 660, 660, 713, 713, 720, 720, 863, 863, 865, 865, 910, 910, 921, 921, 951, 951, 957, 957, 972, 972, 972, 972, 1014, 1014, 1021, 1021, 1042, 1042, 1070, 1070, 1098, 1098, 1101, 1101, 1115, 1115, 1119, 1119, 1136, 1136, 1141, 1141, 1151, 1151, 1156, 1156, 1168, 1168, 1181, 1181, 1215, 1215, 1243, 1243, 3805, 3805, 3805, 3805], "q = (1/2, 1/2, 1/2)": [54, 54, 60, 60, 63, 63, 64, 64, 70, 70, 73, 73, 107, 107, 108, 108, 113, 113, 131, 131, 138, 138, 150, 150, 153, 153, 161, 161, 161, 161, 175, 175, 190, 190, 196, 196, 214, 214, 217, 217, 240, 240, 247, 247, 259, 259, 265, 265, 276, 276, 285, 285, 305, 305, 307, 307, 328, 328, 337, 337, 345, 345, 358, 358, 372, 372, 376, 376, 386, 386, 390, 390, 400, 400, 405, 405, 424, 424, 426, 426, 442, 442, 448, 448, 453, 453, 459, 459, 468, 468, 482, 482, 504, 504, 511, 511, 515, 515, 543, 543, 550, 550, 557, 557, 571, 571, 581, 581, 584, 584, 593, 593, 596, 596, 616, 616, 626, 626, 646, 646, 651, 651, 656, 656, 716, 716, 718, 718, 862, 862, 866, 866, 910, 910, 919, 919, 948, 948, 949, 949, 975, 975, 977, 977, 1013, 1013, 1026, 1026, 1048, 1048, 1066, 1066, 1101, 1101, 1102, 1102, 1103, 1103, 1127, 1127, 1140, 1140, 1140, 1140, 1147, 1147, 1154, 1154, 1168, 1168, 1172, 1172, 1227, 1227, 1241, 1241, 3805, 3805, 3805, 3805], "q = (1/2, 0, 1/2)": [54, 54, 55, 55, 60, 60, 64, 64, 68, 68, 73, 73, 92, 92, 104, 104, 113, 113, 135, 135, 140, 140, 142, 142, 155, 155, 159, 159, 168, 168, 180, 180, 186, 186, 202, 202, 221, 221, 226, 226, 230, 230, 249, 249, 254, 254, 265, 265, 271, 271, 286, 286, 306, 306, 314, 314, 322, 322, 337, 337, 348, 348, 350, 350, 366, 366, 375, 375, 386, 386, 392, 392, 407, 407, 412, 412, 424, 424, 426, 426, 446, 446, 449, 449, 458, 458, 459, 459, 473, 473, 482, 482, 500, 500, 507, 507, 522, 522, 540, 540, 548, 548, 559, 559, 567, 567, 573, 573, 585, 585, 591, 591, 610, 610, 618, 618, 625, 625, 638, 638, 650, 650, 657, 657, 712, 712, 715, 715, 860, 860, 871, 871, 910, 910, 917, 917, 938, 938, 953, 953, 977, 977, 983, 983, 998, 998, 1032, 1032, 1049, 1049, 1078, 1078, 1088, 1088, 1098, 1098, 1118, 1118, 1122, 1122, 1133, 1133, 1140, 1140, 1148, 1148, 1160, 1160, 1167, 1167, 1175, 1175, 1226, 1226, 1242, 1242, 3805, 3805, 3806, 3806]}, "dispersion_cm-1": {"(ζ, 0, 0)": {"ζ = 0": [0, 0, 0, 58, 58, 60, 64, 65, 65, 68, 69, 74, 77, 78, 79, 85, 88, 103, "…", 1248, 3804, 3805, 3805, 3805], "ζ = 1/4*": [29, 39, 51, 56, 56, 60, 62, 64, 65, 69, 69, 75, 82, 85, 87, "…", 1247, 3804, 3805, 3805, 3805], "ζ = 1/2": [44, 52, 55, 56, 58, 61, 63, 64, 65, 67, 69, 73, 89, 92, 106, "…", 1245, 3804, 3805, 3805, 3805]}, "(0, ζ, 0)": {"ζ = 0": [0, 0, 0, 58, 58, 60, 64, 65, 65, 68, 70, 71, 74, 77, 85, 85, 88, 103, "…", 1241, 1248, 3804, 3804, 3805, 3805], "ζ = 1/4*": [26, 40, 43, 55, 59, 59, 64, 64, 66, 67, 71, 72, 76, 84, 84, "…", 1242, 1247, 3804, 3804, 3805, 3805], "ζ = 1/2": [50, 50, 54, 54, 59, 59, 64, 64, 71, 71, 73, 73, 81, 81, 97, 97, 105, 105, 116, 116, 126, 126, 133, 133, 159, 159, 164, 164, 175, 175, "…", 1180, 1180, 1206, 1206, 1245, 1245, 3805, 3805, 3805, 3805]}, "(0, 0, ζ)": {"ζ = 0": [0, 0, 0, 58, 58, 60, 64, 65, 66, 68, 69, 71, 74, 77, 78, 88, 91, "…", 1241, 1248, 3804, 3805, 3805, 3805], "ζ = 1/4*": [29, 30, 54, 56, 56, 60, 63, 64, 64, 69, 70, 73, 74, 76, 86, "…", 1240, 1244, 3805, 3805, 3805, 3805], "ζ = 1/2": [47, 47, 52, 52, 62, 62, 63, 63, 70, 70, 73, 73, 76, 76, 97, 97, 118, 118, 126, 126, 131, 131, 140, 140, 146, 146, 156, 156, 164, 164, "…", 1181, 1181, 1231, 1231, 1238, 1238, 3805, 3805, 3805, 3805]}}, "density_of_states": {"bin_width_cm-1": 200, "percent_of_modes": [19, 22, 22, 9, 9, 15, 2, 0, 0, 0, 0, 0, 0, 0, 0, 0, 0, 0, 0, 2]}, "mean_frequency_cm-1": 620, "mean_frequency_by_element_cm-1": {"Cs": 67, "Al": 412, "H": 1683, "B": 848, "P": 664, "O": 551}, "debye_temperature_of_the_mean_frequency_K": 1189, "widest_gap_cm-1": 2556, "branch_groups": [{"branches": 124, "range_cm-1": [0, 662], "kinetic_energy_percent": {"O": 63, "P": 11}}, {"branches": 4, "range_cm-1": [710, 725], "kinetic_energy_percent": {"O": 80, "P": 14}}, {"branches": 4, "range_cm-1": [856, 871], "kinetic_energy_percent": {"O": 36, "B": 33, "P": 17, "H": 14}}, {"branches": 40, "range_cm-1": [908, 1182], "kinetic_energy_percent": {"O": 56, "B": 19, "P": 19}}, {"branches": 4, "range_cm-1": [1194, 1248], "kinetic_energy_percent": {"O": 53, "P": 31}}, {"branches": 4, "range_cm-1": [3804, 3806], "kinetic_energy_percent": {"H": 94}}], "zero_point_energy_meV_per_atom": 115.3, "vibrational_free_energy_meV_per_atom": {"50 K": 115, "100 K": 114, "200 K": 107, "298 K": 94, "600 K": 28, "1000 K": -108}, "vibrational_entropy_J_per_K_mol_atoms": {"50 K": 1.3, "100 K": 3.9, "200 K": 9.5, "298 K": 14.6, "600 K": 27.0, "1000 K": 38.1}, "isochoric_heat_capacity_J_per_K_mol_atoms": {"50 K": 2.4, "100 K": 5.5, "200 K": 10.9, "298 K": 14.6, "600 K": 20.5, "1000 K": 22.8}, "isochoric_specific_heat_at_298_K_J_per_g_K": 0.582, "mean_on_site_force_constant_N_per_m": {"Cs": 41, "Al": 310, "H": 294, "B": 511, "P": 1069, "O": 415}, "rms_displacement_along_one_axis_at_298_K_Å": {"Cs": 0.119, "Al": 0.071, "H": 0.177, "B": 0.076, "P": 0.067, "O": 0.091}, "rms_displacement_along_one_axis_at_0_K_Å": {"Cs": 0.045, "Al": 0.044, "H": 0.147, "B": 0.051, "P": 0.039, "O": 0.056}, "rms_displacement_by_axis_at_298_K_Å": {"Cs": {"a": 0.125, "b": 0.116, "c": 0.116}, "Al": {"a": 0.073, "b": 0.073, "c": 0.068}, "H": {"a": 0.142, "b": 0.215, "c": 0.148}, "B": {"a": 0.073, "b": 0.073, "c": 0.083}, "P": {"a": 0.063, "b": 0.069, "c": 0.068}, "O": {"a": 0.091, "b": 0.09, "c": 0.092}}}, "ground_state": {"method": "r²SCAN", "program": "dft", "energy_above_hull_meV_per_atom": 0, "magnetic_order": "none"}, "notes_on_the_results": {"notes": ["The zone's boundary is listed only where a wave doubles the cell. The softest mode there has 61% of its kinetic energy on Cs and 26% on O, and moves the atoms mostly along c. Cs moves furthest."]}, "run_times": {"this_property": ["r²SCAN single point, 409 runs: from 8 s (60 atoms, 16 k-points) to 2.1 min (120 atoms, 8 k-points) on 16 vCPUs, summing to 4.5 h.", "r²SCAN DFPT permittivity and Born charges with their ground state (60 atoms, 18 k-points, further k-points of its own for the field's response): 40 s on 16 vCPUs (Intel Xeon).", "phonopy, phonon spectrum and thermal properties from given force constants (60 atoms): 20 s on 4 vCPUs (AMD EPYC).", "phonopy, phonon density of states from given force constants (60 atoms): 6 s on 4 vCPUs (AMD EPYC).", "phonopy, phonon dispersion from given force constants (60 atoms): 2 s on 4 vCPUs (AMD EPYC).", "Together these used 73 vCPU-hours."]}}